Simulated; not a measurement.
{"subject": "Diffusion of one Ag adatom on monolayer MoS₂", "series": ["Adatoms on monolayer MoS₂, in which the adatom changes", "Ag adatoms on free-standing monolayers, in which the monolayer changes"], "substrate": "The cell has Mo₁₆S₃₂ and one adatom, in 12.69 × 12.69 Å at 60°, and is 18.6 Å high. The sheet is free-standing, with no atom held, and its unstrained r²SCAN+rVV10 lattice constant is 3.172 Å. The clean slab was relaxed in each semilocal method, also from one random shake, which found nothing lower by over 0.02 eV.", "method": {"r²SCAN+rVV10": "Plane-wave PAW in the DFT code, with a cutoff of 450 eV (the middle of a smooth one), 2 × 2 k-points centred on Γ, Gaussian smearing of 0.01 eV extrapolated to zero, and a dipole correction. Spin is collinear, with a free moment. Each site and saddle is converged to 0.03 eV/Å on DFT's own forces, and each saddle's DFT curvature along its path is negative or nearly zero, unless a doubt says otherwise. Forces had an SCF tolerance of 1e-6 eV an atom, which is looser than the default. Each energy had the default, and the program's search for lower electronic states.", "rev-vdW-DF2": "Converged in the same way at its own lattice constant (-0.1%), with a cutoff of 420 eV. Its points began at r²SCAN+rVV10's, and it had no search of its own for other sites or paths.", "PBEsol": "Converged in the same way at its own lattice constant (-1.0%), with a cutoff of 420 eV. Its points began at r²SCAN+rVV10's, and it had no search of its own for other sites or paths.", "HSE06+D3(BJ)": "Single points on r²SCAN+rVV10's structures, at 420 eV, with the search for lower electronic states. D3 has its published weights, under which its coefficients can jump along a path, so the barriers are HSE06's without it. Only each route's highest saddle was repeated.", "search": "The learned potential PET-MAD-S v1.6.0, corrected to this case's 17 r²SCAN+rVV10 points, proposed the structures. From 6 unlike places it found 2 sites and traced 2 paths between sites. Exchange with the surface's atoms isn't covered. Every energy here is DFT's, but which sites a saddle joins, and the stability of each point in other directions, rest on that corrected potential.", "left_out": "The energies have no zero-point or thermal part, and no spin–orbit coupling. The cell is neutral, and the surface has no defects but those named."}, "known_errors": ["Against 87 measured barriers on flat faces, mostly of metals, r²SCAN+rVV10's median error is 26% (0.08 eV), more often too high than too low, which misses our mark of 20%. Between cases that share an adatom or a substrate and differ by over 0.1 eV, it has the right order in 169 of 186 pairs, with a mean error of 47% of the mean difference. The measurements have errors too, and those of different laboratories sometimes differ severalfold. Only 9 of them aren't on metals (Ge(001), Si(001), TiO2(110), graphene), and there the median error is 31% (0.09 eV), or 26% in PBEsol.", "Against 26 measured adsorption energies of metal atoms, nearly all on metals, r²SCAN+rVV10's median error is 26% (0.53 eV; always guessing the measured median gives 15%), and it binds too strongly in 21. That misses our mark of 10%.", "A harder search from other starts, begun on another potential, was made for 10 random cases of this sort. It changed 1 of 8 barriers by over 0.03 eV (+0.03 eV), and 1 more had a value in only one of the searches. Rearranged structures are only met by chance, and it met one over 0.1 eV below the usual search's lowest in none of those cases. In one its lowest site was 0.4 eV (15%) higher.", "In 5 random cases on sheets, a wider cell changed barriers by a mean of 0.01 eV (2% of their mean size) and at most 0.02 eV, and adsorption energies by a mean of 0.03 eV (1% of their mean size) and at most 0.08 eV. In 1 case the larger cell gave no barrier."], "meanings": "An adsorption energy is from the clean slab and the free atom, and is negative where the atom binds. A barrier for hopping is the highest saddle on the lowest route that was found from the adatom's lowest site to a copy of it, less that site's energy. A structure counts as rearranged, and not as a site, if an atom of the slab has left its place, or if the adatom lies over 2 Å below where it would touch the slab from above (by covalent radii).", "energies_eV": {"barrier for hopping, in the easiest direction": {"r²SCAN+rVV10": 0.071, "rev-vdW-DF2": 0.059, "PBEsol": 0.075, "HSE06": 0.048}, "adsorption energy": {"r²SCAN+rVV10": -0.865, "rev-vdW-DF2": -0.711, "PBEsol": -0.823, "HSE06+D3(BJ)": -0.851}}, "agreement_between_methods": ["The barrier for hopping spans 0.027 eV among these 4 methods, or 43% of their mean size.", "The adsorption energy spans 0.154 eV among these 4 methods, or 19% of their mean size.", "They agree on the sign of each energy that more than one of them gives."], "rates_per_second": {"about": "At 25, 100, 250 and 400 °C, for crossing one copy of that saddle from the site that its barrier counts from, by transition-state theory with no tunnelling or recrossing. Every method takes r²SCAN+rVV10's prefactors, which treat the adatom alone, on a held slab, as a quantum harmonic oscillator. The prefactors haven't been checked against measurements, and an error of 0.1 eV in a barrier changes a rate 49-fold at 25 °C and 5.6-fold at 400 °C.", "hopping, in the easiest direction": {"prefactor": "8.9e11, 8.9e11, 8.9e11, 8.9e11 (from vibrations of 1.1, 1.1 and 2.4 THz at the site, and 1.3 and 2.4 THz across the saddle)", "note": "The barrier is under 3 kT from 25 °C in r²SCAN+rVV10, rev-vdW-DF2, PBEsol and HSE06. The motion is then no longer by separate hops, and the rate is only a scale.", "r²SCAN+rVV10": "5.6e10, 9.8e10, 1.8e11, 2.6e11", "rev-vdW-DF2": "9.0e10, 1.4e11, 2.4e11, 3.2e11", "PBEsol": "4.8e10, 8.6e10, 1.7e11, 2.4e11", "HSE06": "1.4e11, 2.0e11, 3.1e11, 3.9e11", "fastest_over_slowest": "2.9, 2.3, 1.8, 1.6"}}, "routes_in_r²SCAN+rVV10": {"barrier for hopping, in the easiest direction": "Routes of this height span the whole plane. On the corrected potential one of them has 2 moves, of 1.9 and 1.8 Å, and advances by (1.6, 2.8) Å."}, "sites_and_saddles_in_r²SCAN+rVV10": {"lowest site": {"place": "a hexagon's centre", "nearest_neighbours_A": "2 S at 2.71, 1 S at 2.72", "height_over_the_clean_slab's_outermost_atom_A": 2.02, "most_displaced_atom_of_the_slab": "S, by 0.02 Å", "adatom's_Bader_charge_e": 0.29, "adatom's_Hirshfeld_moment_muB": 0.41, "cell's_moment_muB": 1.0, "highest_filled_and_lowest_empty_level_at_the_sampled_k_points_from_the_vacuum_eV": {"r²SCAN+rVV10": [-4.38, -4.04], "HSE06+D3(BJ)": [-4.32, -3.74]}, "atoms_around_the_adatom_A": "Ag 0.00 0.00 0.00; S 0.00 1.82 -2.01; S -1.58 -0.92 -2.00; S 1.59 -0.92 -2.00; Mo -1.58 0.91 -3.57; Mo 1.59 0.91 -3.57; Mo 0.00 -1.83 -3.57; S -3.17 1.83 -2.02; S 3.18 1.83 -2.02; S 0.00 -3.67 -2.02"}, "saddle of the hop": {"energy_over_the_lowest_site_eV": 0.071, "place": "0.7 Å from the site above Mo", "nearest_neighbours_A": "2 S at 2.63, 1 S at 3.26, 1 S at 3.62, 1 Mo at 3.71", "height_over_the_clean_slab's_outermost_atom_A": 2.09, "most_displaced_atom_of_the_slab": "S, by 0.01 Å", "adatom's_Bader_charge_e": 0.26, "adatom's_Hirshfeld_moment_muB": 0.46, "cell's_moment_muB": 1.0, "highest_filled_and_lowest_empty_level_at_the_sampled_k_points_from_the_vacuum_eV": {"r²SCAN+rVV10": [-4.42, -4.03], "HSE06+D3(BJ)": [-4.34, -3.73]}, "adatom's_rough_share_of_the_motion_along_the_path": 0.98, "atoms_around_the_adatom_A": "Ag 0.00 0.00 0.00; S 1.59 0.23 -2.08; S -1.59 0.23 -2.08; S 0.00 -2.52 -2.07; S 0.00 2.97 -2.08; Mo 0.00 -0.69 -3.64"}, "other site 1": {"energy_over_the_lowest_site_eV": 0.047, "place": "the site above Mo", "nearest_neighbours_A": "2 S at 2.69, 1 S at 2.74, 1 Mo at 3.56", "height_over_the_clean_slab's_outermost_atom_A": 2.0, "most_displaced_atom_of_the_slab": "S, by 0.02 Å", "adatom's_Bader_charge_e": 0.28, "adatom's_Hirshfeld_moment_muB": 0.43, "cell's_moment_muB": 1.0, "highest_filled_and_lowest_empty_level_at_the_sampled_k_points_from_the_vacuum_eV": {"r²SCAN+rVV10": [-4.39, -4.02]}, "atoms_around_the_adatom_A": "Ag 0.00 0.00 0.00; S 1.59 0.86 -1.99; S -1.59 0.86 -1.99; S 0.00 -1.90 -1.98; Mo 0.00 -0.06 -3.56; S 0.00 3.60 -2.00"}}, "clean_surface": {"band_edges_on_a_Γ_centred_3x3_mesh_from_the_vacuum_eV": {"r²SCAN+rVV10": [-6.16, -4.39], "HSE06+D3(BJ)": [-6.38, -4.23]}, "the_same_at_the_k_points_of_the_adatom's_runs,_which_can_miss_the_edges": {"r²SCAN+rVV10": [-6.16, -4.21], "HSE06+D3(BJ)": [-6.42, -4.01]}}, "free_atom": {"moment_muB": {"r²SCAN+rVV10": 1.0, "rev-vdW-DF2": 1.0, "PBEsol": 1.0, "HSE06+D3(BJ)": 1.0}}, "run_times": ["r²SCAN+rVV10 scan of a sheet's lattice constant in the DFT code (3 atoms): 13 s on 8 vCPUs (AMD EPYC).", "r²SCAN+rVV10 relaxation of a clean slab (48 atoms): 111 s on 16 vCPUs (AMD EPYC).", "search for sites and paths on the learned potential PET-MAD-S v1.6.0 (49 atoms): 56 s on 8 vCPUs (AMD EPYC).", "r²SCAN+rVV10 single points that steer the search in the DFT code, 3 runs (49 atoms): 61 to 80 s each on 16 vCPUs (AMD EPYC 9755, Intel Xeon, Intel Xeon 6975P-C).", "search for sites and paths on the learned potential PET-MAD-S v1.6.0, corrected to the DFT points so far, 2 runs (49 atoms): 84 to 131 s each on 8 vCPUs (AMD EPYC, Intel Xeon).", "r²SCAN+rVV10 points that settle a minimum, and its search for lower states, in the DFT code, 2 runs (49 atoms): 173 to 218 s each on 16 vCPUs (Intel Xeon).", "r²SCAN+rVV10 points that settle a saddle, and its search for lower states, in the DFT code (49 atoms): 635 s on 16 vCPUs (Intel Xeon).", "r²SCAN+rVV10 single point of a clean slab, with the search for lower states, in the DFT code (48 atoms): 105 s on 16 vCPUs (AMD EPYC).", "r²SCAN+rVV10 states of a free atom in the DFT code (1 atoms): 28 s on 8 vCPUs (AMD EPYC).", "r²SCAN+rVV10 single point of a clean slab, for its band edges, in the DFT code (48 atoms): 6 s on one H200.", "r²SCAN+rVV10 single points for the adatom's vibrations in the DFT code, 2 runs (49 atoms): 266 to 333 s each on 16 vCPUs (Intel Xeon).", "rev-vdW-DF2 scan of a sheet's lattice constant in the DFT code (3 atoms): 16 s on 8 vCPUs (AMD EPYC).", "rev-vdW-DF2 relaxation of a clean slab, 2 runs (48 atoms): 12 to 43 s each on 16 vCPUs (AMD EPYC).", "rev-vdW-DF2 single point of a clean slab, with the search for lower states, in the DFT code (48 atoms): 37 s on 16 vCPUs (AMD EPYC).", "rev-vdW-DF2 states of a free atom in the DFT code (1 atoms): 23 s on 8 vCPUs (AMD EPYC).", "rev-vdW-DF2 points that settle a minimum, and its search for lower states, in the DFT code, 2 runs (49 atoms): 82 to 122 s each on 16 vCPUs (Intel Xeon).", "rev-vdW-DF2 points that settle a saddle, and its search for lower states, in the DFT code (49 atoms): 295 s on 16 vCPUs (Intel Xeon).", "PBEsol scan of a sheet's lattice constant in the DFT code (3 atoms): 12 s on 8 vCPUs (AMD EPYC).", "PBEsol relaxation of a clean slab, 2 runs (48 atoms): 7 to 41 s each on 16 vCPUs (AMD EPYC).", "PBEsol single point of a clean slab, with the search for lower states, in the DFT code (48 atoms): 29 s on 16 vCPUs (AMD EPYC).", "PBEsol states of a free atom in the DFT code (1 atoms): 9 s on 8 vCPUs (AMD EPYC).", "PBEsol points that settle a minimum, and its search for lower states, in the DFT code, 2 runs (49 atoms): 51 to 63 s each on 16 vCPUs (AMD EPYC).", "PBEsol points that settle a saddle, and its search for lower states, in the DFT code (49 atoms): 68 s on 16 vCPUs (AMD EPYC).", "HSE06+D3(BJ) single point of a clean slab, with the search for lower states, in the DFT code (48 atoms): 26 s on one H100.", "HSE06+D3(BJ) states of a free atom in the DFT code (1 atoms): 20 s on 8 vCPUs (AMD EPYC).", "HSE06+D3(BJ) single point of a clean slab, for its band edges, in the DFT code (48 atoms): 9 s on one H100.", "HSE06+D3(BJ) single points, with the search for lower states, in the DFT code (49 atoms): 1,537 s on 32 vCPUs (AMD EPYC 9755)."]}